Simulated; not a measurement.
{"formula": "SrIn2As2", "space_group": "P6_3/mmc", "property": "relaxed structure and ground state", "method": {"name": "LAK", "program": "VASP 6.6.1", "in_general": "The crystal is relaxed with density functional theory in VASP, a plane-wave PAW code, using LAK, a meta-GGA functional, with spin. DFT starts from a learned potential's guess (PET-MAD or PET-OMat) where that lies near the starting structure, and from the starting structure too where the guess goes far. A few collinear magnetic orders are tried wherever a moment survives, and the relaxation keeps the starting symmetry unless such an order lowers it. All this is at 0 K, for perfectly ordered crystals, without zero-point energy, spin–orbit coupling, a Hubbard U or long-range dispersion forces. VASP gives the energies, forces and stresses, and our own optimiser moves the atoms and the cell, with the stress corrected for the finite cutoff."}, "values": {"volume_Å3_per_atom": 30.02, "density_g_per_cm3": 5.17, "formation_energy_eV_per_atom": -0.788, "band_gap_eV": 0.22, "least_direct_gap_eV": 0.22, "magnetic_order": "none"}, "structure": {"cell": {"a": 4.322, "c": 18.552}, "sites": [["Sr", "2a", 0, 0, 0], ["In", "4f", "1/3", "2/3", 0.1728], ["As", "4f", "1/3", "2/3", 0.6084]], "relaxed_in": "LAK", "starting_structure": "a calculated one from the Materials Project", "before_relaxation": {"space_group": "P6_3/mmc", "cell": {"a": 4.259, "c": 18.205}, "sites": [["Sr", "2a", 0, 0, 0], ["In", "4f", "1/3", "2/3", 0.1731], ["As", "4f", "1/3", "2/3", 0.6088]]}}, "notes_on_the_results": {"notes": ["Relaxed SrIn₂As₂: space group P6_3/mmc, 10 atoms in the primitive cell, 30.02 Å³ per atom, 5.17 g/cm³", "Neighbours: Sr has 6 As at 3.20 Å [SrAs₆ octahedron, angles 85 to 95°]. In has 3 As at 2.77 Å and 1 In at 2.86 Å [InAs₃, with angles of 103°]. As has 3 In at 2.77 Å and 3 Sr at 3.20 Å.", "Formation energy: −0.788 eV per atom, from fcc Sr (space group Fm-3m), tetragonal In (space group I4/mmm) and grey As (space group R-3m).", "Magnetism: no moments survive from a start with parallel spins.", "Band gap (LAK): 0.22 eV, direct, at Γ."]}, "run_times": {"this_calculation": ["VASP, LAK single point, 2 runs (10 atoms): 3.9 min (25 k-points, spin-polarised, light settings) and 7.3 min (98 k-points) on 4 vCPUs (AMD EPYC).", "The learned potential PET-OMat, finite-difference Hessian to precondition DFT's relaxation (10 atoms): 10 s on 4 vCPUs (Intel Xeon).", "VASP, LAK relaxation (10 atoms, 72 k-points, 4 steps): 9.2 min on 16 vCPUs (AMD EPYC).", "VASP, LAK single point with band energies (10 atoms, 98 k-points, bands at 68 k-points): 6.4 min on 16 vCPUs (AMD EPYC).", "Together these used 4.9 vCPU-hours."]}}